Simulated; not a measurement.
{"formula": "LaNi5", "space_group": "P6/mmm", "property": "relaxed structure and ground state", "method": {"name": "r²SCAN+D4", "program": "dft", "in_general": "The crystal is relaxed with density functional theory in a plane-wave PAW code, using r²SCAN+D4, with spin. That is r²SCAN, a meta-GGA functional, with the D4 correction for dispersion forces. DFT starts from a learned potential's guess (PET-MAD or PET-OMat) where that lies near the starting structure, and from the starting structure too where the guess goes far. A few collinear magnetic orders are tried wherever a moment survives, and the relaxation keeps the starting symmetry unless such an order lowers it. All this is at 0 K, for perfectly ordered crystals, without zero-point energy, spin–orbit coupling or a Hubbard U. D4 adds an attraction between pairs of atoms, whose strength goes by their elements, their numbers of neighbours and their estimated charges, and a term for triples. For many elements the pairs' strength can change abruptly with the number of neighbours, which put steps of up to 40 meV per atom in the energies of their measured crystals as we scaled the cells. Such steps turned up with Be, Na, Mg, K, Ca, Cr, Mn, Fe, Co, Ni, Rb, Sr, Tc, Ru, Pd, In, Sn, Cs, Ba, Eu, Re, Os, Tl and Pb, though seldom with some of them. Smaller ones, of up to about 7 meV per atom, also turned up with some of the other elements, most often Mo and W.", "caveats": ["In our tests, without D4, r²SCAN made most magnetic metals' net moments too large, a few by over half. A weak moment can be several times too large, and even a large one may not be real."]}, "notes": ["In our tests, without D4, r²SCAN made most magnetic metals' net moments too large, a few by over half. A weak moment can be several times too large, and even a large one may not be real.", "The dispersion term of r²SCAN+D4 can change abruptly with an atom's number of neighbours. As we scaled measured crystals' cells, this put steps of up to 12 meV per atom in the energies of some with Ni. We didn't check this crystal or its elements' references for such a step. One could make its cell and energy wrong."], "structure": {"cell": {"a": 4.943, "c": 3.928}, "sites": [["La", "1a", 0, 0, 0], ["Ni", "2c", "1/3", "2/3", 0], ["Ni", "3g", 0.5, 0, 0.5]], "relaxed_in": "r²SCAN+D4", "starting_structure": "a measured one from the Crystallography Open Database", "before_relaxation": {"space_group": "P6/mmm", "cell": {"a": 5.013, "c": 3.987}, "sites": [["La", "1a", 0, 0, 0], ["Ni", "2c", "1/3", "2/3", 0], ["Ni", "3g", 0.5, 0, 0.5]]}}, "values": {"volume_Å3_per_atom": 13.85, "density_g_per_cm3": 8.64, "formation_energy_eV_per_atom": -0.224, "band_gap_eV": 0.0, "magnetic_order": "ferromagnetic", "net_spin_moment_μB_per_formula_unit": 1.76, "largest_atomic_spin_moment_μB": 0.49}, "measured": ["Measured at an unlisted temperature: a = 5.013 Å and c = 3.987 Å (Kisi et al., Journal of Alloys and Compounds, 1992; COD 1000025). The relaxed volume is 4.2% smaller."], "notes_on_the_results": {"notes": ["Relaxed LaNi₅: space group P6/mmm, 6 atoms in the primitive cell, 13.85 Å³ per atom, 8.64 g/cm³", "Neighbours: La has 18 Ni (6 at 2.85 and 12 at 3.16 Å) and 2 La at 3.93 Å. Ni1 has 9 Ni (6 at 2.43 and 3 at 2.85 Å) and 3 La at 2.85 Å. Ni2 has 8 Ni (4 at 2.43 and 4 at 2.47 Å) and 4 La at 3.16 Å [icosahedron].", "Formation energy: −0.224 eV per atom, from double hcp La (space group P6_3/mmc) and ferromagnetic fcc Ni (space group Fm-3m).", "Magnetism: ferromagnetic, with a net moment of 1.76 μB per formula unit (μ₀M = 0.247 T). The moments within atomic spheres, whose radii are about 0.4 of each atom's shortest bond and so grow with it, are La −0.08, Ni1 0.38, Ni2 0.49 μB.", "This is the lowest state found from 11 collinear starts. On the structure relaxed from parallel spins, rougher runs with fewer k-points give the states these energies in meV per Ni, by the share of pairs that are opposed: parallel, 0; 1/3 of Ni1–Ni1 at 2.85 Å and none of Ni2–Ni2 at 3.93 Å (0.3 μB on only 4/5 of the Ni), +26; all of Ni2–Ni2 at 3.93 Å (0.3 μB on only 3/5 of the Ni), +26. With each relaxed and with the full k-points, the best other state lies 24 meV per Ni higher. The list leaves out the state without moments, which lies at +28.", "Band gap (r²SCAN+D4): none, so it is a metal. The density of states at the Fermi level, averaged over about 0.1 eV, is 0.69 per eV per atom. Its spin polarisation is 56%, in favour of the minority spin."]}, "run_times": {"this_calculation": ["r²SCAN+D4 single point, 10 runs: from 7 s (6 atoms, 150 k-points, spin-polarised) to 57 s (12 atoms, 216 k-points, spin-polarised, light settings) on 4 vCPUs (AMD EPYC), summing to 2.9 min.", "r²SCAN+D4 single point (12 atoms, 240 k-points, spin-polarised, light settings): 16 s on 16 vCPUs (AMD EPYC).", "r²SCAN+D4 relaxation (6 atoms, 640 k-points, spin-polarised, 6 steps): 8 s on 16 vCPUs (Intel Xeon).", "r²SCAN+D4 single point, 4 runs (6 atoms, 441 k-points, spin-polarised, light settings): 19 to 43 s each on 4 vCPUs (AMD EPYC), summing to 1.8 min.", "r²SCAN+D4 single point, 2 runs (12 atoms, spin-polarised): 12 s (245 k-points, light settings) and 41 s (504 k-points) on 16 vCPUs.", "r²SCAN+D4 relaxation (12 atoms, 504 k-points, spin-polarised, 5 steps): 2.5 min on 16 vCPUs (AMD EPYC).", "r²SCAN+D4 single point with band energies (6 atoms, 1,300 k-points, bands at 213 k-points, spin-polarised): 11 s on 16 vCPUs (Intel Xeon).", "Together these used 82 vCPU-minutes."]}}